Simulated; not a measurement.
{"formula": "Cu5Mn2(PO4)4(OH)2", "space_group": "P-1", "property": "magnetic ordering temperature, exchange couplings and magnons", "method": {"name": "r²SCAN+U (U = 3 eV on Cu and 1.7 eV on Mn) fit to collinear orders' energies, with a classical Monte Carlo", "program": "The DFT code and UppASD 6.0.2", "known_error": "On oxides and fluorides with a U it was mostly too low, and came within a quarter of the measured ordering temperature for 7 of 9 in our first test but only 1 of 11 in a second, where it gave 0.1 to 2 times the measured one, and it was far too high for a ferromagnetic iodide."}, "notes": ["These values belong to the calculated collinear order, which may well not be the real one, and another order would have others.", "The couplings are from the energies of collinear orders, with the relaxed crystal held. 125 runs were made, in cells of up to 62 atoms. The k-meshes have 18 to 36 points. The order's distortion, which is averaged out of the structure, is left out of these runs too. It lowers the calculated order, so the model can understate that order's stability and its ordering temperature.", "Without a U, this fit gave KCuF₃ five times its measured temperature, so with spins on Cu its temperatures may be far too high.", "The model leaves out anisotropy, which can hold a collinear order against a small gain.", "The Curie–Weiss temperature is much rougher than an ordering temperature, and can have the wrong sign where couplings compete.", "A coupling's neighbours are the number of such pairs that an atom of its first site has, on average.", "With a U the couplings and magnons may still be too strong. Classical spins order too low, which can hide that in the temperature.", "An element's sites are numbered as they come in the structure.", "The remaining notes are on the crystal's structure and ground state.", "In our tests on ten oxides and oxychlorides of divalent Cu, the gap in r²SCAN with a U missed measured ones by 0.4 eV on average, and was from 1.0 too narrow to 0.4 too wide.", "r²SCAN+U can choose the wrong magnetic order, or give one to a crystal that really has none.", "Where Cu is beyond divalent, the gap and the moments can be false: r²SCAN with a U gave both to LaCuO₃, whose films are paramagnetic metals (Wang et al., arXiv:2504.07369, 2025)."], "caution": "The crystal's structure or ground state is in some doubt; see the notes after the results.", "structure": {"cell": {"a": 5.363, "b": 7.556, "c": 8.841, "alpha": 108.41, "beta": 95.78, "gamma": 101.39}, "sites": [["Cu", "1a", 0, 0, 0], ["Cu", "2i", 0.2421, 0.4738, 0.39], ["Cu", "2i", 0.2711, 0.1035, 0.5005], ["Mn", "2i", 0.4516, 0.7118, 0.0211], ["H", "2i", 0.3438, 0.4369, 0.6621], ["P", "2i", 0.0019, 0.7135, 0.1997], ["P", "2i", 0.3396, 0.842, 0.7337], ["O", "2i", 0.0049, 0.1303, 0.6389], ["O", "2i", 0.0971, 0.6902, 0.632], ["O", "2i", 0.1146, 0.8073, 0.0799], ["O", "2i", 0.1792, 0.5859, 0.2232], ["O", "2i", 0.2785, 0.4045, 0.873], ["O", "2i", 0.2742, 0.0004, 0.875], ["O", "2i", 0.3929, 0.3791, 0.558], ["O", "2i", 0.4681, 0.251, 0.1972], ["O", "2i", 0.4686, 0.9511, 0.6299]], "relaxed_in": "r²SCAN+U (U = 3 eV on Cu and 1.7 eV on Mn)", "starting_structure": "a measured one from the Crystallography Open Database"}, "values": {"neel_temperature_K": null, "mean_field_temperature_K": null, "curie_weiss_temperature_K": -28, "model_keeps_the_order": false, "magnon_bandwidth_meV": null, "mean_spins_with_what_they_induce_μB": {"Cu1": 1.0, "Cu2": 1.0, "Cu3": 1.0, "Mn": 5.0}, "chief_couplings": [{"pair": "Cu3–Cu3", "distance_Å": 3.02, "neighbours": 1, "spins": "opposed", "J_meV": -2.06}, {"pair": "Cu3–Cu3", "distance_Å": 3.16, "neighbours": 1, "spins": "parallel", "J_meV": -0.3}, {"pair": "Cu3–Cu3", "distance_Å": 6.01, "neighbours": 1, "spins": "parallel", "J_meV": -0.1}, {"pair": "Cu2–Cu2", "distance_Å": 3.1, "neighbours": 1, "spins": "opposed", "J_meV": -7.32}, {"pair": "Cu2–Cu2", "distance_Å": 7.28, "neighbours": 1, "spins": "parallel", "J_meV": -0.05}, {"pair": "Mn–Mn", "distance_Å": 3.25, "neighbours": 1, "spins": "opposed", "J_meV": -0.54}, {"pair": "Mn–Mn", "distance_Å": 4.42, "neighbours": 1, "spins": "opposed", "J_meV": -0.22}, {"pair": "Mn–Mn", "distance_Å": 5.16, "neighbours": 1, "spins": "parallel", "J_meV": -0.33}, {"pair": "Mn–Mn", "distance_Å": 5.36, "neighbours": 2, "spins": "opposed", "J_meV": -0.14}, {"pair": "Mn–Mn", "distance_Å": 6.71, "neighbours": 1, "spins": "parallel", "J_meV": -0.07}, {"pair": "Cu2–Cu3", "distance_Å": 3.27, "neighbours": 1, "spins": "half opposed", "J_meV": -1.25}, {"pair": "Cu2–Cu3", "distance_Å": 3.49, "neighbours": 1, "spins": "half opposed", "J_meV": -2.66}, {"pair": "Cu2–Cu3", "distance_Å": 4.56, "neighbours": 1, "spins": "half opposed", "J_meV": 0.06}, {"pair": "Cu2–Cu3", "distance_Å": 5.1, "neighbours": 1, "spins": "half opposed", "J_meV": 0.02}, {"pair": "Cu2–Cu3", "distance_Å": 5.74, "neighbours": 1, "spins": "half opposed", "J_meV": 0.1}, {"pair": "Cu2–Cu3", "distance_Å": 5.78, "neighbours": 1, "spins": "half opposed", "J_meV": -0.02}, {"pair": "Cu2–Cu3", "distance_Å": 6.3, "neighbours": 1, "spins": "half opposed", "J_meV": -0.02}, {"pair": "Cu1–Mn", "distance_Å": 3.36, "neighbours": 2, "spins": "opposed", "J_meV": -3.37}, {"pair": "Cu1–Mn", "distance_Å": 3.59, "neighbours": 2, "spins": "parallel", "J_meV": -3.49}, {"pair": "Cu1–Mn", "distance_Å": 5.38, "neighbours": 2, "spins": "parallel", "J_meV": -0.02}, {"pair": "Cu1–Mn", "distance_Å": 6.58, "neighbours": 2, "spins": "opposed", "J_meV": -0.04}, {"pair": "Cu1–Cu2", "distance_Å": 3.98, "neighbours": 2, "spins": "opposed", "J_meV": -0.08}, {"pair": "Cu1–Cu2", "distance_Å": 6.26, "neighbours": 2, "spins": "opposed", "J_meV": -4.76}, {"pair": "Cu3–Mn", "distance_Å": 4.03, "neighbours": 1, "spins": "half opposed", "J_meV": -0.04}, {"pair": "Cu3–Mn", "distance_Å": 4.66, "neighbours": 1, "spins": "half opposed", "J_meV": 0.23}, {"pair": "Cu3–Mn", "distance_Å": 5.22, "neighbours": 1, "spins": "half opposed", "J_meV": -0.15}, {"pair": "Cu3–Mn", "distance_Å": 5.41, "neighbours": 1, "spins": "half opposed", "J_meV": -0.14}, {"pair": "Cu3–Mn", "distance_Å": 5.48, "neighbours": 1, "spins": "half opposed", "J_meV": -0.21}, {"pair": "Cu3–Mn", "distance_Å": 6.05, "neighbours": 1, "spins": "half opposed", "J_meV": -0.69}, {"pair": "Cu3–Mn", "distance_Å": 6.3, "neighbours": 1, "spins": "half opposed", "J_meV": -0.24}, {"pair": "Cu3–Mn", "distance_Å": 6.39, "neighbours": 1, "spins": "half opposed", "J_meV": -0.02}, {"pair": "Cu3–Mn", "distance_Å": 6.58, "neighbours": 1, "spins": "half opposed", "J_meV": -1.39}, {"pair": "Cu3–Mn", "distance_Å": 7.17, "neighbours": 1, "spins": "half opposed", "J_meV": -0.02}, {"pair": "Cu3–Mn", "distance_Å": 7.19, "neighbours": 1, "spins": "half opposed", "J_meV": -0.02}, {"pair": "Cu2–Mn", "distance_Å": 4.09, "neighbours": 1, "spins": "parallel", "J_meV": 0.03}, {"pair": "Cu2–Mn", "distance_Å": 4.33, "neighbours": 1, "spins": "opposed", "J_meV": -3.17}, {"pair": "Cu2–Mn", "distance_Å": 4.58, "neighbours": 1, "spins": "opposed", "J_meV": -0.28}, {"pair": "Cu2–Mn", "distance_Å": 5.22, "neighbours": 1, "spins": "opposed", "J_meV": -0.03}, {"pair": "Cu2–Mn", "distance_Å": 5.96, "neighbours": 1, "spins": "parallel", "J_meV": -0.07}, {"pair": "Cu2–Mn", "distance_Å": 5.98, "neighbours": 1, "spins": "parallel", "J_meV": -0.05}, {"pair": "Cu2–Mn", "distance_Å": 6.12, "neighbours": 1, "spins": "parallel", "J_meV": 0.08}, {"pair": "Cu2–Mn", "distance_Å": 6.46, "neighbours": 1, "spins": "parallel", "J_meV": 0.02}, {"pair": "Cu2–Mn", "distance_Å": 7.03, "neighbours": 1, "spins": "opposed", "J_meV": -0.06}, {"pair": "Cu1–Cu3", "distance_Å": 5.03, "neighbours": 2, "spins": "half opposed", "J_meV": 0.17}, {"pair": "Cu1–Cu3", "distance_Å": 5.94, "neighbours": 2, "spins": "half opposed", "J_meV": -0.03}, {"pair": "Cu1–Cu3", "distance_Å": 6.16, "neighbours": 2, "spins": "half opposed", "J_meV": -2.45}, {"pair": "Cu1–Cu1", "distance_Å": 5.36, "neighbours": 2, "spins": "opposed", "J_meV": -0.11}]}, "ground_state": {"method": "r²SCAN+U", "program": "dft", "energy_above_hull_meV_per_atom": 1, "magnetic_order": "antiferromagnetic"}, "notes_on_the_results": {"notes": ["They are fitted to E = −Σ J e·e over pairs of unit vectors, so a positive J favours parallel spins. There are 65 couplings, out to 7.5 Å, which take in those of longer bonds. Of the couplings, 18 are too small to tell from none, and taken as none. The fit has no separate term for 5 bonds within that reach. The fit misses the energies by 0.02 meV per spin, where those energies span 14 meV per spin. One of the orders lies 1.4 meV per spin below the calculated order.", "All of one atom's couplings add up to: Cu1 +9.72, Cu2 +15.7, Cu3 +1.66, Mn +4.11 meV. In such a sum each counts as positive where it favours this order. In the model, parallel spins lie 12 meV per spin above this order, with the structure held.", "Cooled in UppASD, the model ends in a spiral or canted state, 1.8 meV per spin below this order. That gain is 32.9% of the cooled state's energy. In that state the Cu1–Mn pairs at 3.59 Å that are parallel in this order have a mean cosine of −0.38, and the Cu1–Cu3 pairs at 6.16 Å that are parallel in this order have a mean cosine of −1.00.", "In a classical Monte Carlo (UppASD) the cooled state orders at 21 K, against 52 K in mean field. Since that state isn't the collinear order that was calculated, neither of its temperatures is given as a value.", "With the same couplings, quantum spins that all had one S would have mean-field and Curie–Weiss temperatures (S + 1)/S times as large as these classical ones. But the model's moments differ in size, and if the real spins do too, no such factor holds.", "The remaining notes are on the crystal's structure and ground state.", "In its magnetic order, a distortion shifts atoms by up to 0.01 Å, which is averaged out in the structure that is given."]}, "run_times": {"this_property": ["r²SCAN+U single point, 125 runs (spin-polarised): from 17 s (31 atoms, 36 k-points) to 1.8 min (62 atoms, 3×3×3 k-mesh) on 16 vCPUs (AMD EPYC), summing to 88 min.", "UppASD, classical Heisenberg Monte Carlo temperature scan with the model's ground state (14 spins and 168 couplings per cell, supercells of some thousands of spins): 64 s on 16 vCPUs (AMD EPYC).", "Together these used 24 vCPU-hours."]}}